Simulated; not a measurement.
{"formula": "NaLaCdBr6", "space_group": "P-31c", "property": "effective masses", "method": {"name": "r²SCAN+rVV10 without spin–orbit coupling or phonons, as the bare bands' conductivity masses, averaged over each edge's carriers at 300 K", "program": "The DFT code and BoltzTraP2 26.3.1", "known_error": "We have no test on bands as narrow as its holes', whose masses depend strongly on the functional, and whose real carriers often hop as small polarons, while in our tests the electrons' masses of 12 semiconductors were 8% off HSE06's."}, "notes": ["A carrier's mass is the harmonic mean over directions.", "The distance to the next band is the least at one k-point, among the states within 0.1 eV of the edge.", "The remaining notes are on the crystal's structure and ground state.", "The gap of a halide in r²SCAN+rVV10 is typically 25 to 35% too narrow, by our tests."], "values": {"electron_mass_mₑ": 0.89, "electron_masses_by_direction_mₑ": {"in the ab plane": 0.74, "along c": 1.6}, "electron_density_of_states_mass_mₑ": 0.81, "effective_density_of_conduction_states_at_300_K_per_cm3": 1.8e+19, "conduction_bottom_at": "Γ", "distance_to_the_next_conduction_band_eV": 0.03, "hole_mass_mₑ": 4.7, "hole_masses_by_direction_mₑ": {"in the ab plane": 16, "along c": 2.0}, "hole_density_of_states_mass_mₑ": 8.6, "effective_density_of_valence_states_at_300_K_per_cm3": 6.4e+20, "valence_top_at": "Γ", "distance_to_the_next_valence_band_eV": 0.0}, "structure": {"cell": {"a": 7.194, "c": 12.945}, "sites": [["Na", "2b", 0, 0, 0], ["La", "2c", "1/3", "2/3", 0.25], ["Cd", "2d", "2/3", "1/3", 0.25], ["Br", "12i", 0.0178, 0.3539, 0.6246]], "relaxed_in": "r²SCAN+rVV10", "starting_structure": "a calculated one from the Alexandria database"}, "ground_state": {"method": "r²SCAN+rVV10", "program": "dft", "energy_above_hull_meV_per_atom": 66, "magnetic_order": "none"}, "run_times": {"this_property": ["r²SCAN+rVV10 single point with band energies, 5 runs (18 atoms, 32 k-points): from 12 s (bands at 24 k-points) to 49 s (bands at 320 k-points) on 16 vCPUs, summing to 2.7 min.", "BoltzTraP2, band interpolation and Boltzmann transport (18 atoms, 29 bands, 381 irreducible k-points): 9 s on 4 vCPUs (AMD EPYC).", "Together these used 44 vCPU-minutes."]}}